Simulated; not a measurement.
{"formula": "BaMgF4", "space_group": "Cmc2_1", "property": "band gap under pressure", "method": {"name": "r²SCAN, from cells of slightly less and more volume with the shape and atoms relaxed, at 0 K", "program": "dft", "known_error": "In our tests of r²SCAN on nine mostly stiff crystals without moments, the gap's dE/d ln V was on average 1.0 eV from the measured one and its dE/dP 7 meV per GPa, though a soft crystal's error per GPa can be many times that."}, "notes": ["The remaining notes are on the crystal's structure and ground state.", "The gap of a halide in r²SCAN is typically 25 to 35% too narrow, by our tests."], "structure": {"cell": {"a": 4.126, "b": 14.478, "c": 5.817}, "sites": [["Ba", "4a", 0, 0.1479, 0], ["Mg", "4a", 0, 0.4141, 0.0365], ["F", "4a", 0, 0.079, 0.5452], ["F", "4a", 0, 0.3039, 0.2337], ["F", "4a", 0, 0.333, 0.7719], ["F", "4a", 0, 0.4754, 0.3462]], "relaxed_in": "r²SCAN", "starting_structure": "a measured one from the Crystallography Open Database"}, "values": {"gap_slope_with_pressure_meV_per_GPa": 127, "gap_slope_with_log_volume_eV": -7.25, "least_direct_gap_slope_with_log_volume_eV": -5.74, "hydrostatic_bulk_modulus_GPa": 57.2}, "measured": ["Measured: bulk modulus 60.65 GPa (orthorhombic, 293 K, adiabatic, Hill average of single-crystal constants, ultrasonic pulse).", "Measured: bulk modulus 60.65 GPa (orthorhombic, 293 K, adiabatic, Hill average of measured single-crystal constants, ultrasonic pulse)."], "ground_state": {"method": "r²SCAN", "program": "dft", "energy_above_hull_meV_per_atom": 4, "band_gap_eV": 8.0, "magnetic_order": "none"}, "notes_on_the_results": {"notes": ["With 2% less and more volume (steps of 0.02 in ln V), and the shape and atoms relaxed, the pressure changes by +1.17 and −1.11 GPa, which is a bulk modulus of 57.2 GPa. Each 1% of volume changes a by 0.10%, b by 0.55% and c by 0.35%.", "The r²SCAN gap changes by +143 meV when squeezed and by −147 meV when stretched, so dE/d ln V is −7.25 eV and dE/dP is 126.7 meV per GPa.", "The least direct gap changes by +117 meV when squeezed and by −113 meV when stretched, so its dE/d ln V is −5.74 eV and its dE/dP is 100.4 meV per GPa."]}, "run_times": {"this_property": ["r²SCAN relaxation in a fixed cell, 6 runs (12 atoms, 216 k-points): from 10 s (1 step) to 51 s (6 steps) on 16 vCPUs, summing to 3.2 min.", "r²SCAN single point with band energies, 3 runs (12 atoms, 48 k-points, bands at 66 k-points): 21 to 22 s each on 4 vCPUs (AMD EPYC), summing to 64 s.", "Together these used 56 vCPU-minutes."]}}